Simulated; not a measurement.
{"formula": "La3PtSb", "space_group": "Pnma", "property": "electric field gradients and quadrupole couplings", "method": {"name": "r²SCAN+rVV10", "program": "dft", "known_error": "These runs use's own PAW data, which differ from the ground state's."}, "notes": ["The gradients are for atoms at rest. Vzz is the tensor's principal value of largest size. A coupling is the size of eQVzz/h, for the isotope's tabulated quadrupole moment Q (Stone, IAEA, INDC(NDS)-0833, 2021). A site's number counts its element's sites in the structure's order.", "Spin–orbit coupling is left out, which can move the gradients at and beside Pt and Sb. In our tests it moved some heavy elements' by next to nothing, and Bi's in Bi₂Se₃ by over half.", "At La1, La2, La3 and Sb, a coarser mesh of k-points may change the gradient by up to a quarter, or by 0.04 × 10²¹ V/m² where it is small.", "We haven't compared a gradient at Pt with measurement, so the known error doesn't cover it."], "values": {"sites": {"La1": {"Vzz_1e21_V_per_m2": 4.32, "asymmetry": 0.08, "isotope": "139La", "quadrupole_coupling_size_MHz": 21.5, "highest_NQR_line_MHz": 4.6}, "La2": {"Vzz_1e21_V_per_m2": 5.97, "asymmetry": 0.68, "isotope": "139La", "quadrupole_coupling_size_MHz": 29.7, "highest_NQR_line_MHz": 6.07}, "La3": {"Vzz_1e21_V_per_m2": 11.8, "asymmetry": 0.45, "isotope": "139La", "quadrupole_coupling_size_MHz": 58.9, "highest_NQR_line_MHz": 12.4}, "Pt": {"Vzz_1e21_V_per_m2": -20.8, "asymmetry": 0.51, "Vzz_axis": "at 89° to its shortest bond (to La)"}, "Sb": {"Vzz_1e21_V_per_m2": 4.7, "asymmetry": 0.37, "isotope": "121Sb", "quadrupole_coupling_size_MHz": 61.7, "highest_NQR_line_MHz": 18.0}}}, "structure": {"cell": {"a": 8.239, "b": 4.48, "c": 17.008}, "sites": [["La", "4c", 0.0164, 0.25, 0.0976], ["La", "4c", 0.1543, 0.25, 0.709], ["La", "4c", 0.3577, 0.25, 0.945], ["Pt", "4c", 0.2648, 0.25, 0.541], ["Sb", "4c", 0.1389, 0.25, 0.2982]], "relaxed_in": "r²SCAN+rVV10", "starting_structure": "a calculated one from the Alexandria database"}, "ground_state": {"method": "r²SCAN+rVV10", "program": "dft", "energy_above_hull_meV_per_atom": 40, "magnetic_order": "none"}, "notes_on_the_results": {"notes": ["By Löwdin's projections in the DFT code, Pt's d orbitals hold 8.93 electrons, and dxy + dx²−y² − (dxz + dyz)/2 − dz² is −0.01, with z along the axis of Vzz. These counts move charge from anions to cations, so they compare only between sites with like neighbours, and to about 0.03 electron. A positive imbalance makes Vzz more positive, but uneven p orbitals, which aren't counted, often outweigh it.", "The gradient at Pt is what is left of large parts that cancel."]}, "run_times": {"this_property": ["r²SCAN+rVV10 single point with electric field gradients (20 atoms, 324 k-points): 1.8 min on 16 vCPUs (Intel Xeon).", "r²SCAN+rVV10 single point with electric field gradients on a coarser k-mesh as a check (20 atoms, 144 k-points): 91 s on 4 vCPUs (Intel Xeon).", "r²SCAN+rVV10 single point (20 atoms, 144 k-points): 98 s on 16 vCPUs (Intel Xeon).", "Together these used 61 vCPU-minutes."]}}